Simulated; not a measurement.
{"formula": "Cs2MgNiBr6", "space_group": "R-3m", "property": "relaxed structure and formation energy", "method": {"name": "r²SCAN+U+rVV10 (U = 2.4 eV on Ni)", "program": "dft", "known_error": "On oxides and halides with a U in our tests, it missed measured formation enthalpies by 0.03 eV per atom and volumes by 2% on average. Its competing phases and elements may have used any of our builds. Put on one zero, their energies agreed within 0.13 meV per atom in nine of ten, but about one magnetic run in fifty ended in another state."}, "notes": ["A learned potential took the relaxation's first steps, and DFT finished it. No distortion of lower symmetry was looked for, except any that an order of spins or orbitals brings, so the crystal may be unstable against one.", "The hull is built from a list of measured and predicted phases of these elements, in the same method. Most of those were relaxed by a learned potential and then loosely by DFT, which in a few left the potential's cell as it was.", "The energies of the metals with a U, and of O₂, F₂ and Cl₂, each have a shift that is fitted to measured formation enthalpies.", "A label such as Cs1 counts that element's sites, in the structure's order.", "The formation energy is relative to bcc Cs, hcp Mg, Ni's fitted energy and solid Br₂.", "Our list of phases has no other structure of this formula, so none was compared.", "Its gap is called direct or indirect in the zone of the magnetic cell, which is twice as large as the crystal's primitive cell and folds its bands.", "In our tests on five chlorides and bromides, the gap in r²SCAN with a U was up to 1.5 eV too narrow.", "r²SCAN+U+rVV10 can choose the wrong magnetic order, or give one to a crystal that really has none."], "structure": {"cell": {"a": 7.497, "c": 37.094}, "sites": [["Cs", "6c", 0, 0, 0.1254], ["Cs", "6c", 0, 0, 0.291], ["Mg", "6c", 0, 0, 0.4139], ["Ni", "3a", 0, 0, 0], ["Ni", "3b", 0, 0, 0.5], ["Br", "18h", 0.1593, 0.8407, 0.4586], ["Br", "18h", 0.1626, 0.8374, 0.0402]], "relaxed_in": "r²SCAN+U+rVV10 (U = 2.4 eV on Ni)", "before_relaxation": {"source": "a calculated one from the Alexandria database", "space_group": "R-3m", "cell": {"a": 7.667, "c": 37.681}, "sites": [["Cs", "6c", 0, 0, 0.1245], ["Cs", "6c", 0, 0, 0.2922], ["Mg", "6c", 0, 0, 0.4138], ["Ni", "3a", 0, 0, 0], ["Ni", "3b", 0, 0, 0.5], ["Br", "18h", 0.1551, 0.8449, 0.4588], ["Br", "18h", 0.1611, 0.8389, 0.04]]}}, "values": {"formation_energy_eV_per_atom": -1.562, "energy_above_hull_meV_per_atom": 27, "band_gap_eV": 2.21, "gap_is_direct": false, "least_direct_gap_eV": 2.27, "density_g_per_cm3": 4.57, "volume_Å3_per_atom": 30.09, "magnetic_order": "antiferromagnetic", "kind_of_order_is_decided_in_this_method": true, "net_moment_μB_per_formula_unit": 0.0, "dimensions_of_bonding": 3, "is_polar": false, "nearest_neighbours_Å": {"Ni–Br": 2.58, "Mg–Br": 2.65, "Cs–Br": 3.75}, "neighbours": {"Cs1 and Cs2": "12 Br at 3.75 to 3.82 Å", "Mg": "6 Br (3 at 2.65 and 3 at 2.68 Å) [MgBr₆ octahedron, angles 85 to 92°]", "Ni1 and Ni2": "6 Br at 2.58 Å [NiBr₆ octahedron]", "Br1 and Br2": "1 Ni at 2.58 Å, 1 Mg at 2.65 to 2.68 Å and 4 Cs at 3.75 to 3.82 Å"}, "shortest_distances_of_other_pairs_Å": {"Mg–Ni": 3.19}, "lowest_mixture_of_other_formulas": [{"formula": "CsMgBr3", "space_group": "P6_3/mmc", "share_of_atoms": 0.5, "formation_energy_eV_per_atom": -1.908, "structure_is_from": "the Materials Project"}, {"formula": "CsNiBr3", "space_group": "P6_3/mmc", "share_of_atoms": 0.5, "formation_energy_eV_per_atom": -1.27, "structure_is_from": "the Materials Project"}], "energy_above_that_mixture_meV_per_atom": 27}, "notes_on_the_results": {"notes": ["Through its 6 Br, Mg shares a face with 1 Ni, and corners with 3 Ni. Through its 6 Br, Ni1 shares corners with 6 Mg. Through its 6 Br, Ni2 shares faces with 2 Mg. That count leaves out Cs.", "Occupations of the d shells' natural orbitals, out of 1 for each spin, with U = 2.4 eV on Ni: Ni1, majority 1.00 × 5 and minority 1.00 × 3, 0.17 × 2; Ni2, majority 1.00 × 5 and minority 1.00 × 3, 0.20 × 2."]}, "run_times": {"relaxation_and_ground_state": ["The learned potential PET-OMat, first guess at the structure, which DFT may not use (20 atoms): 9 s on 4 vCPUs (AMD EPYC).", "r²SCAN+U+rVV10 single point, 4 runs (20 atoms): from 16 s (16 k-points, light settings) to 34 s (25 k-points, spin-polarised) on 4 vCPUs (Intel Xeon), summing to 1.7 min.", "r²SCAN+U+rVV10 single point, 8 runs (spin-polarised): from 11 s (20 atoms, 32 k-points, light settings) to 52 s (40 atoms, 32 k-points) on 16 vCPUs (Intel Xeon), summing to 3.4 min.", "r²SCAN+U+rVV10 relaxation (20 atoms, 25 k-points, spin-polarised, 5 steps): 15 s on 16 vCPUs (Intel Xeon).", "r²SCAN+U+rVV10 single point with band energies, 2 runs (40 atoms, 32 k-points, spin-polarised): 85 s (bands at 43 k-points) and 2.4 min (bands at 56 k-points) on 16 vCPUs (Intel Xeon).", "Together these used 2.1 vCPU-hours."]}}